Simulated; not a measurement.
{"formula": "BaFeN3", "space_group": "C2/m", "property": "band gap", "method": {"name": "HSE06, without phonons or spin–orbit coupling", "program": "dft", "known_error": "In our tests HSE06 left no gap in two magnets that are measured to have one of about 1 eV or more."}, "notes": ["The calculation keeps the crystal's symmetry, so it could miss a gap that needs orbitals or charges to order, or atoms to pair.", "The remaining notes are on the crystal's structure and ground state.", "r²SCAN can give a metal moments that are too large, or that the real one lacks, and can choose the wrong order."], "caution": "The crystal's structure or ground state is in some doubt; see the notes after the results.", "values": {"band_gap_eV": 0.0}, "structure": {"cell": {"a": 11.74, "b": 4.223, "c": 7.668, "beta": 98.28}, "sites": [["Ba", "4i", 0.1841, 0, 0.2777], ["Fe", "4i", 0.4688, 0, 0.3528], ["N", "4i", 0.363, 0, 0.9847], ["N", "4i", 0.3835, 0, 0.5304], ["N", "4i", 0.411, 0, 0.1296]], "relaxed_in": "r²SCAN", "starting_structure": "a calculated one from the Alexandria database"}, "ground_state": {"method": "r²SCAN", "program": "dft", "energy_above_hull_meV_per_atom": 146, "band_gap_eV": 0.0, "magnetic_order": "antiferromagnetic"}, "notes_on_the_results": {"notes": ["The remaining notes are on the crystal's structure and ground state.", "The crystal lies 146 meV per atom above another structure of this formula, one from Alexandria in space group Cmcm.", "Without a U, r²SCAN may turn an insulating nitride with moments into a metal: in our tests HSE06 opened a gap of over 0.3 eV in 12 of 40 such metals."]}, "run_times": {"this_property": ["HSE06 single point with band energies, 2 runs (20 atoms, 54 k-points, bands at 8 k-points, spin-polarised): 71 to 87 s each on 32 vCPUs.", "PBEsol+U single point, 2 runs (20 atoms, 12 k-points, spin-polarised): 8 s each on 4 vCPUs (AMD EPYC).", "PBEsol+U search for the lowest filling of the orbitals (20 atoms, 12 k-points, spin-polarised, light settings): 11 s on 4 vCPUs (AMD EPYC).", "Together these used 86 vCPU-minutes."]}}